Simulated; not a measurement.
{"formula": "CdO", "space_group": "Fm-3m", "property": "effective masses", "method": {"name": "r²SCAN without spin–orbit coupling or phonons, as the bare bands' conductivity masses, averaged over each edge's carriers at 300 K", "program": "The DFT code and BoltzTraP2 26.3.1", "known_error": "Our tests don't cover masses that fail their checks, or that are from a gap under 0.1 eV."}, "notes": ["Carrier masses, by BoltzTraP2 on the DFT code's bands in r²SCAN without spin–orbit coupling, whose gap is 0.10 eV. They are averaged over the carriers in all of a band edge's valleys at 300 K, with one relaxation time. The figures in these notes are only a guide, and aren't given as values.", "The remaining notes are on the crystal's structure and ground state.", "The gap of an oxide of Zn, Cd, In or tetravalent Sn in r²SCAN is often half the real one."], "caution": "Some of these results are doubtful; see the notes after them.", "structure": {"cell": {"a": 4.706}, "sites": [["Cd", "4a", 0, 0, 0], ["O", "4b", 0.5, 0.5, 0.5]], "relaxed_in": "r²SCAN", "starting_structure": "a measured one from the Crystallography Open Database"}, "values": {"electron_mass_mₑ": null, "hole_mass_mₑ": null}, "measured": ["The measured electron mass is 0.21 mₑ, at room temperature, from infrared reflectivity and Hall effect, on epitaxial films (Jefferson et al., Applied Physics Letters, 2008)."], "ground_state": {"method": "r²SCAN", "program": "dft", "energy_above_hull_meV_per_atom": 0, "magnetic_order": "none"}, "notes_on_the_results": {"notes": ["Electrons, whose edge lies at Γ: 0.15 mₑ in all directions. Their density-of-states mass, with all bands and valleys, is 0.14 mₑ. At the edge's own wavevector, the next band lies 15.10 eV higher. Among the states within 0.1 eV of the edge, that vertical distance falls to about 14.92 eV.", "Holes, whose edge lies at L: 0.91 mₑ in all directions. Their density-of-states mass, with all bands and valleys, is 7.41 mₑ. Two bands meet at the edge.", "With a gap under 0.1 eV the masses are unsure, since a slight error in the levels could close it, or change a light mass greatly.", "The remaining notes are on the crystal's structure and ground state.", "Learned potentials relaxed some other structures of this formula and put them higher, and DFT didn't calculate them, so one may still be lower."]}, "run_times": {"this_property": ["r²SCAN single point with band energies, 6 runs (2 atoms, 12×12×12 k-mesh): from 2 s (bands at 73 k-points) to 3 s (bands at 320 k-points) on 4 vCPUs (Intel Xeon), summing to 14 s.", "BoltzTraP2, band interpolation and Boltzmann transport (2 atoms, 3 bands, 749 irreducible k-points): 94 s on 4 vCPUs (AMD EPYC).", "Together these used 7.2 vCPU-minutes."]}}